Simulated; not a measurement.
{"formula": "MnWO3F2", "space_group": "Cmcm", "property": "effective masses", "method": {"name": "r²SCAN+U without spin–orbit coupling or phonons, as the bare bands' conductivity masses, averaged over each edge's carriers at 300 K", "program": "The DFT code and BoltzTraP2 26.3.1"}, "notes": ["A carrier's mass is the harmonic mean over directions.", "The distance to the next band is the least at one k-point, among the states within 0.1 eV of the edge.", "The masses are averaged over magnetic domains.", "Spin–orbit coupling on its heavy atoms can change the masses markedly.", "The moments are held in their order, which a real crystal may have lost at 300 K. Another order, even of nearly the same energy, can halve or double a heavy mass.", "Values are capped at 50 mₑ. A heavier mass is only rough, and the interpolation's noise can make it far too light.", "These masses can depend strongly on the U, and with the same U two codes differed by a quarter in one of our tests. Real carriers in such a crystal may hop as small polarons, which are left out.", "The remaining notes are on the crystal's structure and ground state.", "In our tests on oxides of divalent Mn or Ni, the gap in r²SCAN with a U was mostly too narrow, by up to 1.8 eV.", "r²SCAN+U can choose the wrong magnetic order, or give one to a crystal that really has none."], "caution": "Some of these results are doubtful; see the notes after them.", "values": {"electron_mass_mₑ": 2.2, "electron_masses_by_direction_mₑ": {"along a": 0.8, "along b": 7.9, "along c": "over 50"}, "electron_density_of_states_mass_mₑ": 6.8, "effective_density_of_conduction_states_at_300_K_per_cm3": 4.5e+20, "distance_to_the_next_conduction_band_of_its_spin_eV": 0.0, "hole_mass_mₑ": 6.1, "hole_masses_by_direction_mₑ": {"along b": 4.3, "along c": 5.3, "along a": 14}, "hole_density_of_states_mass_mₑ": 6.6, "effective_density_of_valence_states_at_300_K_per_cm3": 4.2e+20, "distance_to_the_next_valence_band_of_its_spin_eV": 0.0}, "structure": {"cell": {"a": 3.668, "b": 10.369, "c": 9.787}, "sites": [["Mn", "4a", 0, 0, 0], ["W", "4c", 0, 0.2737, 0.25], ["O", "4c", 0, 0.8194, 0.25], ["O", "8f", 0, 0.1667, 0.112], ["F", "8f", 0, 0.4331, 0.111]], "relaxed_in": "r²SCAN+U (U = 1.7 eV on Mn and 3 eV on W)", "starting_structure": "a calculated one from the Open Quantum Materials Database"}, "ground_state": {"method": "r²SCAN+U", "program": "dft", "energy_above_hull_meV_per_atom": 0, "magnetic_order": "antiferromagnetic"}, "notes_on_the_results": {"notes": ["Electrons: 0.80 mₑ along a, 7.91 along b and 130 along c, with a harmonic mean of 2.16. Their density-of-states mass, with all bands and valleys, is 6.82 mₑ. Two bands of one spin meet at the edge, to within 5 meV.", "The magnetic cell is twice as large as the crystal's primitive cell. That folds the bands, so the next band can be the same one, brought from another wavevector.", "The remaining notes are on the crystal's structure and ground state.", "The crystal's relaxation began in space group P2_1/m with 14 atoms in the primitive cell, and ended within 0.03 Å of the higher symmetry of space group Cmcm."], "on_the_method": {"known_error": "We have no test on magnets or on bands as narrow as its holes', whose masses depend strongly on the functional and the U, and whose real carriers often hop as small polarons."}}, "run_times": {"this_property": ["r²SCAN+U single point with band energies, 6 runs (28 atoms, 96 k-points, spin-polarised): from 26 s (bands at 1 k-point) to 2.0 min (bands at 320 k-points) on 16 vCPUs (AMD EPYC), summing to 7.5 min.", "BoltzTraP2, band interpolation and Boltzmann transport (28 atoms, 12 bands, 558 irreducible k-points): 6 s on 4 vCPUs (Intel Xeon).", "Together these used 2.0 vCPU-hours."]}}